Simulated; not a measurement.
{"formula": "TiPd9In2", "space_group": "P4/mmm", "property": "plasma frequency and Fermi velocity", "method": {"name": "r²SCAN", "program": "The DFT code and BoltzTraP2 26.3.1", "known_error": "In our tests on 28 metals, its plasma frequencies missed the measured ones by 13% in the median and were mostly too high, most of all in the magnets Fe and FeSn, at 1.7 and 2.6 times the measured."}, "notes": ["BoltzTraP2 interpolated the bands from 1800 irreducible k-points. The sums over the Fermi surface are at 300 K, without spin–orbit coupling. The plasma frequency is Drude's, unscreened. All electrons are taken to have one mean free path λ, which isn't calculated. Correlations that make electrons heavier are left out."], "values": {"plasma_frequency_eV": 3.5, "rms_fermi_velocity_1e5_m_per_s": 3.59, "resistivity_times_mean_free_path_1e-16_ohm_m2": 16.9, "lowest_plasma_frequency_eV": 2.48, "highest_plasma_frequency_eV": 3.91, "resistivity_times_mean_free_path_along_best_axis_1e-16_ohm_m2": 14.4, "resistivity_times_mean_free_path_along_worst_axis_1e-16_ohm_m2": 25.8}, "structure": {"cell": {"a": 3.96, "c": 11.918}, "sites": [["Ti", "1a", 0, 0, 0], ["Pd", "1c", 0.5, 0.5, 0], ["Pd", "2e", 0, 0.5, 0.5], ["Pd", "2h", 0.5, 0.5, 0.3279], ["Pd", "4i", 0, 0.5, 0.1572], ["In", "2g", 0, 0, 0.3324]], "relaxed_in": "r²SCAN", "starting_structure": "a calculated one from the Alexandria database"}, "ground_state": {"method": "r²SCAN", "program": "dft", "energy_above_hull_meV_per_atom": 11, "magnetic_order": "none"}, "notes_on_the_results": {"notes": ["The plasma frequency is 3.91 eV in the ab plane and 2.48 along c, with a root mean square of 3.50. On their own k-mesh, these sums have 0.57 states per eV and atom at the Fermi level.", "The resistivity times λ is 14.4 × 10⁻¹⁶ Ω m² in the ab plane and 25.8 along c, with a harmonic mean of 16.9."]}, "run_times": {"this_property": ["r²SCAN single point with band energies (12 atoms, 256 k-points, bands at 56 k-points): 23 s on 4 vCPUs (AMD EPYC).", "r²SCAN single point with band energies, 10 runs (12 atoms, 256 k-points): from 11 s (bands at 126 k-points) to 31 s (bands at 600 k-points) on 16 vCPUs (AMD EPYC), summing to 3.7 min.", "BoltzTraP2, band interpolation and Boltzmann transport, 5 runs (12 atoms): from 4 s (8 bands, 56 irreducible k-points) to 29 s (9 bands, 1,800 irreducible k-points) on 4 vCPUs (AMD EPYC), summing to 47 s.", "Together these used 63 vCPU-minutes."]}}